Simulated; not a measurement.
{"formula": "RuTe8Cl2", "space_group": "C2/c", "property": "relaxed structure and formation energy", "method": {"name": "r²SCAN+rVV10", "program": "dft"}, "notes": ["A learned potential took the relaxation's first steps, and DFT finished it. No distortion of lower symmetry was looked for, except any that an order of spins or orbitals brings, so the crystal may be unstable against one.", "The values with spin–orbit coupling rest on a further run, with no atom moved. All the others leave it out.", "The hull is built from a list of measured and predicted phases of these elements, in the same method. Most of those were relaxed by a learned potential and then loosely by DFT, which in a few left the potential's cell as it was.", "In our tests the cohesive energies of 22 transition metals missed by 0.4 eV per atom on average, and a compound carries its elements' errors in proportion.", "A label such as Te1 counts that element's sites, in the structure's order.", "The formation energy is relative to hcp Ru, trigonal Te and Cl₂ molecules.", "Our list of phases has no other structure of this formula, so none was compared."], "caution": "Some of these results are doubtful; see the notes after them.", "values": {"formation_energy_eV_per_atom": -0.291, "energy_above_hull_meV_per_atom": 14, "cohesive_energy_eV_per_atom": 2.96, "band_gap_eV": 0.31, "gap_is_direct": false, "least_direct_gap_eV": 0.32, "density_g_per_cm3": 6.1, "volume_Å3_per_atom": 29.5, "magnetic_order": "none", "formation_energy_with_spin_orbit_eV_per_atom": -0.288, "band_gap_with_spin_orbit_eV": 0.31, "least_direct_gap_with_spin_orbit_eV": 0.33, "dimensions_of_bonding": 3, "is_polar": false, "nearest_neighbours_Å": {"Ru–Te": 2.64, "Te–Te": 2.76, "Te–Cl": 3.08}, "neighbours": {"Ru": "6 Te (2 at 2.64, 2 at 2.65 and 2 at 2.66 Å) [RuTe₆ octahedron, angles 84 to 96°]", "Te1": "1 Ru at 2.65 Å, 2 Te at 2.76 and 2.83 Å and 1 Cl at 3.08 Å", "Te2 and Te4": "1 Ru at 2.64 to 2.66 Å and 2 Te at 2.79 to 2.87 Å", "Te3": "2 Te at 2.76 and 2.79 Å (94° apart)", "Cl1": "2 Te at 3.08 Å (180° apart)", "Cl2": "4 Te (2 at 3.27 and 2 at 3.28 Å)"}, "lowest_mixture_of_other_formulas": [{"formula": "Te3Cl2", "space_group": "P2_1/c", "share_of_atoms": 0.455, "formation_energy_eV_per_atom": -0.421, "structure_is_from": "the Materials Project"}, {"formula": "RuTe2", "space_group": "Pnnm", "share_of_atoms": 0.273, "formation_energy_eV_per_atom": -0.413, "structure_is_from": "the Materials Project"}, {"formula": "Te", "share_of_atoms": 0.273}], "energy_above_that_mixture_meV_per_atom": 14}, "structure": {"cell": {"a": 9.225, "b": 14.506, "c": 10.558, "beta": 113.27}, "sites": [["Ru", "4a", 0, 0, 0], ["Te", "8f", 0.0616, 0.1539, 0.1469], ["Te", "8f", 0.1323, 0.1125, 0.7116], ["Te", "8f", 0.1499, 0.3583, 0.6331], ["Te", "8f", 0.228, 0.4812, 0.0292], ["Cl", "4c", 0.25, 0.25, 0], ["Cl", "4e", 0, 0.4087, 0.25]], "relaxed_in": "r²SCAN+rVV10", "before_relaxation": {"source": "a calculated one from the Materials Project", "space_group": "C2/c", "cell": {"a": 9.343, "b": 14.68, "c": 10.702, "beta": 113.31}, "sites": [["Ru", "4a", 0, 0, 0], ["Te", "8f", 0.0619, 0.1532, 0.1466], ["Te", "8f", 0.1313, 0.1125, 0.7109], ["Te", "8f", 0.1509, 0.3587, 0.6323], ["Te", "8f", 0.2297, 0.4811, 0.029], ["Cl", "4c", 0.25, 0.25, 0], ["Cl", "4e", 0, 0.408, 0.25]]}}, "notes_on_the_results": {"notes": ["With a gap as narrow as this crystal's, r²SCAN+rVV10 can put the wrong valley lowest, as it does in Ge.", "The relaxed crystal is itself among the listed phases, one from the Materials Project, and the Materials Project or the COD lists a sample in its space group.", "No moments survive from a start with parallel spins.", "The band gap is indirect, from a point near k = (0.54, 0, 0.04) to a point near k = (0.52, 0, −0.06). At their nearest, the two edges' k-points lie 0.07 Å⁻¹ apart. The least direct gap lies at a point near k = (0.53, 0.03, −0.02). Here k is in the reciprocal axes of the conventional cell.", "Spin–orbit coupling changes the gap by at most a third, and on average narrows the direct gaps by under a third of the least one, so the bands are taken not to be inverted by it. Its band edges weren't searched for again with spin–orbit coupling, so its gap with that may be too wide.", "In r²SCAN+rVV10, a gap as narrow as this crystal's is often half the real one, or less."], "on_the_method": {"known_error": "On compounds with a large volume per atom in our tests, it missed measured formation enthalpies by 0.06 eV per atom and volumes by 1.7% on average. Its competing phases and elements may have used any of our builds. Put on one zero, their energies agreed within 0.13 meV per atom in nine of ten, but about one magnetic run in fifty ended in another state."}}, "run_times": {"relaxation_and_ground_state": ["The learned potential PET-MAD, first guess at the structure, which DFT may not use (22 atoms): 16 s on 4 vCPUs (Intel Xeon).", "r²SCAN+rVV10 single point, 3 runs (22 atoms): from 11 s (3×3×3 k-mesh) to 16 s (64 k-points) on 16 vCPUs (AMD EPYC), summing to 40 s.", "r²SCAN+rVV10 relaxation, 2 runs (22 atoms): 30 s (63 k-points, 4 steps) and 40 s (36 k-points, 10 steps) on 16 vCPUs (AMD EPYC).", "r²SCAN+rVV10 single point with band energies, 3 runs (22 atoms, 45 k-points): from 19 s (bands at 32 k-points) to 37 s (bands at 89 k-points) on 16 vCPUs (AMD EPYC), summing to 89 s.", "r²SCAN+rVV10+SOC single point with band energies (22 atoms, 3×3×3 k-mesh, bands at 13 k-points): 37 s on 16 vCPUs (AMD EPYC).", "Together these used 64 vCPU-minutes."]}}